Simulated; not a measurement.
{"formula": "Hg2TeS", "space_group": "P-4m2", "property": "Bader charges", "method": {"name": "r²SCAN+rVV10, with Bader's analysis of the density", "program": "our DFT code", "known_error": "In our tests on over 100 crystals, our DFT code's and VASP's mean charges of an element differed by 0.01 e in the median, and by about 0.3 e at most, in perchlorates, where our DFT code's match a calculation with all the electrons."}, "notes": ["A Bader charge is not an oxidation state: in a salt it's usually smaller, and in an alloy it also counts how the atoms share the space.", "Our own script averages the atoms' charges, and gives any maximum of the density on a bond between two like atoms of a non-metal or metalloid to those atoms.", "Electrons between the atoms, as in an electride, count as an atom's unless the density has a maximum there.", "The values leave out spin–orbit coupling."], "caution": "The crystal's structure or ground state is in some doubt; see the notes after the results.", "structure": {"cell": {"a": 4.406, "c": 6.179}, "sites": [["Hg", "2g", 0, 0.5, 0.278], ["Te", "1a", 0, 0, 0], ["S", "1c", 0.5, 0.5, 0.5]], "relaxed_in": "r²SCAN+rVV10", "starting_structure": "a calculated one from the Open Quantum Materials Database"}, "values": {"mean_charges_e": {"Hg": 0.38, "Te": -0.15, "S": -0.6}, "mean_basin_volumes_Å3": {"Hg": 27.5, "Te": 37.8, "S": 27.2}}, "ground_state": {"method": "r²SCAN+rVV10", "program": "our DFT code", "energy_above_hull_meV_per_atom": 53, "magnetic_order": "none"}, "notes_on_the_results": {"notes": ["The remaining notes are on the crystal's structure and ground state.", "Another structure of this formula, one from Alexandria in space group I-42d, lies 18 meV per atom below the crystal.", "The ground state's bands, in r²SCAN+rVV10, touch or overlap only slightly, and that functional can close a real gap."]}, "run_times": {"this_property": ["Our DFT code, r²SCAN+rVV10 single point with Bader charges (4 atoms, 1,694 k-points): 24 s on 4 vCPUs (AMD EPYC)."]}}